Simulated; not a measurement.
{"formula": "YAu3", "space_group": "Pm-3n", "property": "optical response and colour of a metal", "method": {"name": "r²SCAN", "program": "dft", "known_error": "In our tests on 21 metals, its reflectance near 633 nm missed the measured one by 4 percentage points in the median, but by 19 to 28 in copper, TiN and AuAl₂, and in an earlier test by 38 in VN."}, "notes": ["The spectrum is that of independent particles, without local fields or spin–orbit coupling. The free electrons' damping isn't calculated, but taken as 0.1 eV. The transitions between bands are smeared by 0.1 eV, and their lifetimes, which would smooth peaks and dips, are left out.", "A reflectance is a flat surface's at normal incidence, and the colour is that of its mirror reflection in daylight. They and ε are means over polarisations. The film is free-standing and has that mean ε, and the sunlight is AM1.5G. The sphere is far smaller than the wavelength, and a value for a range is a mean over photon energy. The dip is the lowest clear local minimum from 390 to 750 nm, and its place is only rough.", "r²SCAN puts the filled d bands of Au too high, so any transitions from them begin too low, in a true metal by some tenths of an eV.", "The lowest plasmon is taken as the first energy at which ε₁ rises through zero with an ε₂ under 2, or under 5 if that zero is sharp. The strongest peak of energy loss can lie far higher. Over 8 eV ε₁ often grazes zero, so the plasmon can be many eV wide, and another zero could have counted. Its energy hasn't been tested against measurement."], "structure": {"cell": {"a": 5.427}, "sites": [["Y", "2a", 0, 0, 0], ["Au", "6c", 0.25, 0, 0.5]], "relaxed_in": "r²SCAN", "starting_structure": "a calculated one from the Alexandria database"}, "values": {"unscreened_plasma_energy_of_free_electrons_eV": 2.67, "lowest_plasmon_eV": 11.02, "interband_onset_eV": null, "reflectance_percent": {"450 nm": 53, "550 nm": 53, "633 nm": 55, "650 nm": 55}, "permittivity_at_633_nm": {"ε1": 0.67, "ε2": 22}, "dip_in_reflectance": {"wavelength_nm": 510, "reflectance_percent": 51}, "interband_ε2": {"0.5 eV": 57, "0.75 eV": 71, "1 eV": 44, "1.25 eV": 23, "1.5 eV": 21, "2 eV": 22, "3 eV": 13, "5 eV": 6.3}, "colour_CIELAB": {"L*": 78, "a*": 3, "b*": 0, "C*": 3}, "sunlight_absorbed_by_an_opaque_piece_percent": 43, "daylight_through_a_10_nm_film_percent": 24, "absorption_of_a_small_sphere_in_water_um2_per_um3": {"400 to 700 nm": 15, "700 to 1350 nm": 5.4}, "mean_interband_ε2_from_800_to_2500_nm": 44}, "ground_state": {"method": "r²SCAN", "program": "dft", "energy_above_hull_meV_per_atom": 23, "magnetic_order": "none"}, "notes_on_the_results": {"notes": ["The mean ε₁ first rises through zero at 0.27 eV, but with an ε₂ of 82 that is too damped to count as a plasmon. The lowest zero that is sharp, or has little loss, is the plasmon at 11.02 eV.", "Up to 8 eV, the mean ε₂ of the transitions between bands has local peaks of 78 at 0.8 eV and 8.9 at 6.7 eV. It is already over 1 at 0.3 eV, the lowest energy that is looked at, so no onset is given. A clear window, in which it stays under 1 just above the plasmon, is looked for only where the plasmon lies under 5 eV.", "The absorption of a small sphere of it in water has no strong, clear peak between 0.5 and 5 eV, but rises to 62 μm² per μm³ by 5 eV. The sphere's plasmon needs ε₁ near −3.5 and a small ε₂.", "The remaining notes are on the crystal's structure and ground state.", "The crystal lies 23 meV per atom above another structure of this formula, one from the Materials Project in space group Pmmn."]}, "run_times": {"this_property": ["r²SCAN single point with independent-particle optics (8 atoms, 500 k-points, 126 bands, k·p interpolation between the k-points): 39 s on 4 vCPUs (AMD EPYC)."]}}